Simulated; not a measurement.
{"formula": "Sc2Cu2Zn15", "space_group": "R-3m", "property": "Bader charges", "method": {"name": "r²SCAN, with Bader's analysis of the density", "program": "our DFT code", "known_error": "In our tests on over 100 crystals, our DFT code's and VASP's mean charges of an element differed by 0.01 e in the median, and by about 0.3 e at most, in perchlorates, where our DFT code's match a calculation with all the electrons."}, "notes": ["Sites are numbered by element in the order of the structure's list, and are given only where an element's atoms differ by 0.05 e or more.", "A Bader charge is not an oxidation state: in a salt it's usually smaller, and in an alloy it also counts how the atoms share the space.", "Our own script averages the atoms' charges, and gives any maximum of the density on a bond between two like atoms of a non-metal or metalloid to those atoms.", "Electrons between the atoms, as in an electride, count as an atom's unless the density has a maximum there."], "structure": {"cell": {"a": 8.668, "c": 12.803}, "sites": [["Sc", "6c", 0, 0, 0.3323], ["Cu", "6c", 0, 0, 0.1008], ["Zn", "9d", 0.5, 0, 0.5], ["Zn", "18f", 0.2955, 0, 0], ["Zn", "18h", 0.1631, 0.8369, 0.4842]], "relaxed_in": "r²SCAN", "starting_structure": "a calculated one from the Alexandria database"}, "values": {"mean_charges_e": {"Sc": 1.54, "Cu": -0.25, "Zn": -0.17}, "charges_of_unlike_sites_e": {"Zn1": -0.12, "Zn2": -0.17, "Zn3": -0.2}, "mean_basin_volumes_Å3": {"Sc": 12.8, "Cu": 14.6, "Zn": 14.9}}, "ground_state": {"method": "r²SCAN", "program": "our DFT code", "energy_above_hull_meV_per_atom": 21, "magnetic_order": "none"}, "run_times": {"this_property": ["Our DFT code, r²SCAN single point with Bader charges (19 atoms, 400 k-points): 14 s on 16 vCPUs (AMD EPYC)."]}}